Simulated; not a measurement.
{"formula": "Ti5Ta5Nb2", "space_group": "P-1", "property": "electric field gradients and quadrupole couplings", "method": {"name": "r²SCAN", "program": "dft", "known_error": "In our tests on 74 crystals, 83 quadrupole couplings of various elements lay typically 10% from the measured ones, and within 25% four times in five, though small ones can be far off."}, "notes": ["The gradients are for atoms at rest. Vzz is the tensor's principal value of largest size. A coupling is the size of eQVzz/h, for the isotope's tabulated quadrupole moment Q (Stone, IAEA, INDC(NDS)-0833, 2021). A site's number counts its element's sites in the structure's order.", "Spin–orbit coupling is left out, which can move the gradients at and beside Ta. In our tests it moved some heavy elements' by next to nothing, and Bi's in Bi₂Se₃ by over half."], "caution": "Some of these results are doubtful; see the notes after them.", "values": {"sites": {"Ti1": {"Vzz_1e21_V_per_m2": -1.28, "asymmetry": 0.76, "isotope": "49Ti", "quadrupole_coupling_size_MHz": 7.62, "highest_NQR_line_MHz": 1.53}, "Ti2": {"Vzz_1e21_V_per_m2": 1.49, "asymmetry": 0.95, "isotope": "49Ti", "quadrupole_coupling_size_MHz": 8.9, "highest_NQR_line_MHz": 1.72}, "Ti3": {"Vzz_1e21_V_per_m2": 0.95, "asymmetry": 0.9, "isotope": "49Ti", "quadrupole_coupling_size_MHz": 5.68, "highest_NQR_line_MHz": 1.11}, "Ta1": {"Vzz_1e21_V_per_m2": 10.3, "asymmetry": 0.19, "isotope": "181Ta", "quadrupole_coupling_size_MHz": 791, "highest_NQR_line_MHz": 169}, "Ta2": {"Vzz_1e21_V_per_m2": 9.05, "asymmetry": 0.31, "isotope": "181Ta", "quadrupole_coupling_size_MHz": 694, "highest_NQR_line_MHz": 147}, "Ta3": {"Vzz_1e21_V_per_m2": 7.41, "asymmetry": 0.83, "isotope": "181Ta", "quadrupole_coupling_size_MHz": 568, "highest_NQR_line_MHz": 113}, "Nb": {"Vzz_1e21_V_per_m2": -2.62, "asymmetry": 0.93, "Vzz_axis": "at 49° to its shortest bond (to Ta)", "isotope": "93Nb", "quadrupole_coupling_size_MHz": 20.3, "highest_NQR_line_MHz": 3.13}}}, "structure": {"cell": {"a": 2.846, "b": 7.137, "c": 10.756, "alpha": 100.38, "beta": 94.43, "gamma": 97.48}, "sites": [["Ti", "1a", 0, 0, 0], ["Ti", "2i", 0.2286, 0.3319, 0.4138], ["Ti", "2i", 0.2894, 0.6586, 0.0854], ["Ta", "1f", 0.5, 0, 0.5], ["Ta", "2i", 0.0232, 0.3327, 0.6689], ["Ta", "2i", 0.4538, 0.6729, 0.8315], ["Nb", "2i", 0.2523, 0.0028, 0.7508]], "relaxed_in": "r²SCAN", "starting_structure": "a calculated one from the Alexandria database"}, "ground_state": {"method": "r²SCAN", "program": "dft", "energy_above_hull_meV_per_atom": 62, "magnetic_order": "none"}, "notes_on_the_results": {"notes": ["By Löwdin's projections, Nb's d orbitals hold 4.56 electrons, and dxy + dx²−y² − (dxz + dyz)/2 − dz² is −0.02, with z along the axis of Vzz. These counts move charge from anions to cations, so they compare only between sites with like neighbours, and to about 0.03 electron. A positive imbalance makes Vzz more positive, but uneven p orbitals, which aren't counted, often outweigh it.", "At Ti1, Ti2, Ti3, Ta1, Ta2 and Ta3, a coarser mesh of k-points may change the gradient by up to a quarter, or by 0.04 × 10²¹ V/m² where it is small.", "Where the asymmetry is near 1, Vzz's sign and axis say little."]}, "run_times": {"this_property": ["r²SCAN single point with electric field gradients, 2 runs (12 atoms): 29 s (480 k-points) and 51 s (960 k-points) on 16 vCPUs (AMD EPYC).", "r²SCAN single point (12 atoms, 480 k-points): 39 s on 16 vCPUs (AMD EPYC).", "Together these used 32 vCPU-minutes."]}}